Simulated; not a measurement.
{"formula": "Sr3Pd2Cu3", "space_group": "Cmcm", "property": "optical response and colour of a metal", "method": {"name": "r²SCAN", "program": "dft", "known_error": "In our tests on 21 metals, its reflectance near 633 nm missed the measured one by 4 percentage points in the median, but by 19 to 28 in copper, TiN and AuAl₂, and in an earlier test by 38 in VN."}, "notes": ["The spectrum is that of independent particles, without local fields or spin–orbit coupling. The free electrons' damping isn't calculated, but taken as 0.1 eV. The transitions between bands are smeared by 0.1 eV, and their lifetimes, which would smooth peaks and dips, are left out.", "A reflectance is a flat surface's at normal incidence, and the colour is that of its mirror reflection in daylight. They and ε are means over polarisations. The film is free-standing and has that mean ε, and the sunlight is AM1.5G. The sphere is far smaller than the wavelength, and a value for a range is a mean over photon energy.", "r²SCAN puts the filled d bands of Cu too high, so any transitions from them begin too low, in a true metal by some tenths of an eV.", "The lowest plasmon is taken as the first energy at which ε₁ rises through zero with an ε₂ under 2, or under 5 if that zero is sharp. The strongest peak of energy loss can lie far higher."], "values": {"unscreened_plasma_energy_of_free_electrons_eV": 3.25, "least_unscreened_plasma_energy_over_polarisations_eV": 2.84, "polarisation_of_plasmon_and_onset": "along c", "lowest_plasmon_eV": 7.43, "interband_onset_eV": null, "reflectance_percent": {"450 nm": 43, "550 nm": 45, "633 nm": 49, "650 nm": 49}, "permittivity_at_633_nm": {"ε1": -2.3, "ε2": 11}, "interband_ε2": {"0.5 eV": 48, "0.75 eV": 37, "1 eV": 25, "1.25 eV": 18, "1.5 eV": 14, "2 eV": 11, "3 eV": 7.9, "5 eV": 3.6}, "plasmonic_quality_−ε1/ε2_at_633_nm": 0.21, "colour_CIELAB": {"L*": 74, "a*": 0, "b*": 2, "C*": 2}, "sunlight_absorbed_by_an_opaque_piece_percent": 46, "daylight_through_a_10_nm_film_percent": 39, "width_of_hyperbolic_range_eV": 0.0, "absorption_of_a_small_sphere_in_water_um2_per_um3": {"400 to 700 nm": 26, "700 to 1350 nm": 8.6}, "mean_interband_ε2_from_800_to_2500_nm": 26}, "structure": {"cell": {"a": 4.321, "b": 11.142, "c": 15.971}, "sites": [["Sr", "4c", 0, 0.0735, 0.25], ["Sr", "8f", 0, 0.3603, 0.0877], ["Pd", "8f", 0, 0.3473, 0.6165], ["Cu", "4c", 0, 0.7784, 0.25], ["Cu", "8f", 0, 0.0742, 0.0541]], "relaxed_in": "r²SCAN", "starting_structure": "a calculated one from the Alexandria database"}, "ground_state": {"method": "r²SCAN", "program": "dft", "energy_above_hull_meV_per_atom": 44, "magnetic_order": "none"}, "notes_on_the_results": {"notes": ["The free electrons' plasma energy is 3.25 eV (3.1 along a, 2.8 along b and 3.7 along c). The plasmon is given for light polarised along c, where the crystal conducts best. With the transitions between bands, the lowest plasmon lies at 7.43 eV, where that polarisation's ε₁ rises through zero and ε₂, with the free electrons' part, is 1.4. By axis, the lowest plasmons are: 6.95 eV (a zero at 0.62 eV is too damped) along a, 7.43 eV (a zero at 2.04 eV is too damped) along b and 7.43 eV along c.", "For light polarised along c, the ε₂ of the transitions between bands is already over 1 at 0.3 eV, the lowest energy that is looked at, so no onset is given. A clear window, in which it stays under 1 just above the plasmon, is looked for only where the plasmon lies under 5 eV.", "At 633 nm, by axis, ε is −4.7 + 11i along a, −0.54 + 10i along b and −1.7 + 11i along c. Depending on the polarisation, it reflects 55% along a, 44% along b and 48% along c, a contrast of 11 points.", "The absorption of a small sphere of it in water has no strong, clear peak between 0.5 and 5 eV, but rises to 128 μm² per μm³ by 5 eV. The sphere's plasmon needs ε₁ near −3.5 and a small ε₂.", "From 2.76 eV to 3.35 eV, ε₁ is negative for one polarisation and positive for another, and that is the widest of several such stretches. But to count as hyperbolic it has to be larger in size than ε₂ in both, and no such range is 0.05 eV wide. Within that stretch it comes nearest at 3.16 eV, where ε is −2.5 + 7.7i along a, 0.46 + 8.1i along b and −1.0 + 7.5i along c."]}, "run_times": {"this_property": ["r²SCAN single point with independent-particle optics (16 atoms, 160 k-points, 40-point k-mesh for the optics, 282 bands, k·p interpolation between the k-points): 73 s on 16 vCPUs (AMD EPYC)."]}}